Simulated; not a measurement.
{"formula": "Cs3Y2BiTe6", "space_group": "C2/m", "property": "relaxed structure and formation energy", "method": {"name": "r²SCAN+rVV10", "program": "dft"}, "notes": ["A learned potential took the relaxation's first steps, and DFT finished it. No distortion of lower symmetry was looked for, except any that an order of spins or orbitals brings, so the crystal may be unstable against one.", "The values with spin–orbit coupling rest on a further run, with no atom moved. All the others leave it out. In our tests on four compounds of Pb, formation energies lay 0.12 eV per atom below measured enthalpies on average without the coupling, and 0.03 below with it.", "The hull is built from a list of measured and predicted phases of these elements, in the same method. Most of those were relaxed by a learned potential and then loosely by DFT, which in a few left the potential's cell as it was.", "In our tests the cohesive energies of 22 transition metals missed by 0.4 eV per atom on average, and a compound carries its elements' errors in proportion.", "Without spin–orbit coupling, which lowers free atoms of Tl, Pb, Bi and Po, the cohesive energy is too high.", "A label such as Cs1 counts that element's sites, in the structure's order.", "The formation energy is relative to bcc Cs, hcp Y (ferromagnetic in r²SCAN+rVV10, unlike the real metal; the moments lower that metal by about 40 meV per Y atom), rhombohedral Bi and trigonal Te.", "Our list of phases has no other structure of this formula, so none was compared.", "Without spin–orbit coupling, the gap in r²SCAN+rVV10 of a compound of Pb, Bi or Po can be far wider than the real one, as it is in PbTe and Bi₂Te₃.", "With spin–orbit coupling a gap in r²SCAN+rVV10 is usually too narrow, so it needn't be nearer the real one than the gap without."], "values": {"formation_energy_eV_per_atom": -1.359, "energy_above_hull_meV_per_atom": 4, "cohesive_energy_eV_per_atom": 3.74, "band_gap_eV": 2.17, "gap_is_direct": false, "least_direct_gap_eV": 2.45, "density_g_per_cm3": 5.44, "volume_Å3_per_atom": 39.48, "magnetic_order": "none", "formation_energy_with_spin_orbit_eV_per_atom": -1.332, "band_gap_with_spin_orbit_eV": 1.6, "least_direct_gap_with_spin_orbit_eV": 1.65, "dimensions_of_bonding": 3, "is_polar": false, "nearest_neighbours_Å": {"Y–Te": 3.11, "Bi–Te": 3.15, "Cs–Te": 3.76}, "neighbours": {"Cs1": "6 Te (2 at 3.76 and 4 at 3.79 Å)", "Cs2": "6 Te (2 at 3.77, 2 at 3.78 and 2 at 3.79 Å)", "Y": "6 Te at 3.11 Å [YTe₆ octahedron, angles 86 to 93°]", "Bi": "6 Te at 3.15 Å [BiTe₆ octahedron, angles 86 to 94°]", "Te1": "2 Y at 3.11 Å, 1 Bi at 3.15 Å and 3 Cs (1 at 3.76 and 2 at 3.78 Å)", "Te2": "2 Y at 3.11 Å, 1 Bi at 3.15 Å and 3 Cs (1 at 3.77 and 2 at 3.79 Å)"}, "lowest_mixture_of_other_formulas": [{"formula": "CsYTe2", "space_group": "P6_3/mmc", "share_of_atoms": 0.667, "formation_energy_eV_per_atom": -1.673, "structure_is_by_analogy": true}, {"formula": "CsBiTe2", "space_group": "R-3m", "share_of_atoms": 0.333, "formation_energy_eV_per_atom": -0.742, "structure_is_by_analogy": true}], "energy_above_that_mixture_meV_per_atom": 4}, "structure": {"cell": {"a": 7.867, "b": 13.625, "c": 9.219, "beta": 106.52}, "sites": [["Cs", "2a", 0, 0, 0], ["Cs", "4g", 0, 0.3348, 0], ["Y", "4h", 0, 0.1669, 0.5], ["Bi", "2d", 0, 0.5, 0.5], ["Te", "4i", 0.226, 0, 0.6917], ["Te", "8j", 0.233, 0.3311, 0.6923]], "relaxed_in": "r²SCAN+rVV10", "before_relaxation": {"source": "a calculated one from the Alexandria database", "space_group": "C2/m", "cell": {"a": 7.97, "b": 13.804, "c": 9.292, "beta": 106.62}, "sites": [["Cs", "2a", 0, 0, 0], ["Cs", "4g", 0, 0.3347, 0], ["Y", "4h", 0, 0.1669, 0.5], ["Bi", "2d", 0, 0.5, 0.5], ["Te", "4i", 0.2248, 0, 0.69], ["Te", "8j", 0.2328, 0.3308, 0.6904]]}}, "notes_on_the_results": {"notes": ["Through its 6 Te, Y shares edges with 3 Y and 3 Bi. Through its 6 Te, Bi shares edges with 6 Y. That count leaves out Cs.", "No moments survive from a start with parallel spins.", "The band gap is indirect, from a point near k = (0.07, 0.25, −0.03) to the zone-boundary point k = (0, 1, 0). The least direct gap lies at the zone-boundary point k = (0.5, 0.5, −0.5). Here k is in the reciprocal axes of the conventional cell."], "on_the_method": {"known_error": "On compounds with a large volume per atom in our tests, it missed measured formation enthalpies by 0.06 eV per atom and volumes by 1.7% on average. Its competing phases and elements may have used any of our builds. Put on one zero, their energies agreed within 0.13 meV per atom in nine of ten, but about one magnetic run in fifty ended in another state."}}, "run_times": {"relaxation_and_ground_state": ["The learned potential PET-MAD, first guess at the structure, which DFT may not use (12 atoms): 18 s on 4 vCPUs (Intel Xeon).", "r²SCAN+rVV10 single point, 2 runs (12 atoms): 16 s (16 k-points) and 21 s (3×3×3 k-mesh, spin-polarised) on 4 vCPUs (Intel Xeon).", "r²SCAN+rVV10 relaxation, 2 runs (12 atoms): 6 s (100 k-points, 2 steps) and 7 s (3×3×3 k-mesh, 6 steps) on 16 vCPUs (AMD EPYC).", "r²SCAN+rVV10 single point with band energies, 3 runs (12 atoms, 3×3×3 k-mesh): from 14 s (bands at 66 k-points) to 33 s (bands at 78 k-points) on 16 vCPUs (Intel Xeon), summing to 61 s.", "r²SCAN+rVV10+SOC single point with band energies, 2 runs (12 atoms, 16 k-points): 20 s (bands at 11 k-points) and 34 s (with a search for the band edges over many further k-points) on 16 vCPUs (Intel Xeon).", "Together these used 38 vCPU-minutes."]}}